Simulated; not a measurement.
{"material": "amorphous Zn₇₉Ga₁₂In₉ oxide", "family": "amorphous oxide semiconductors", "design": {"base": "Zn", "second": "In", "second_percent": 9, "third": "Ga", "third_percent": 12, "fourth": null, "fourth_percent": 0}, "nominal_atomic_percent": {"Ga": 5.7, "In": 4.28, "O": 52.49, "Zn": 37.53}, "method": "One cell of this glass, which learned potentials quenched from the melt and DFT then relaxed. One cell's values scatter about the glass's. Springs kept the hot anions from pairing. So fast a quench leaves more disorder than a real glass has, and the composition may really crystallise or unmix. VASP then calculated the cells in r²SCAN+rVV10 at one k-point, without spin. A cell counts as relaxed if no force is over 0.15 eV/Å. A learned potential proposes how the ions follow a strain or a field, and directions in which it slides are pinned. That can leave one cell's modulus a fifth too high. The moduli are Voigt's averages, an upper bound. Neighbours are counted within 1.32 times the cation's usual distance to its three nearest anions, and their means are over the cations. The mean bond length averages each kind of bond's median. The formation energy is from the elements' crystals and molecules, whose runs had their own cutoff and k-meshes, with no correction. The electrons' responses are plain r²SCAN's. ε∞ is from our DFT code, by perturbation theory on a 3×3×3 mesh, with the cells as VASP had relaxed them. The ions' part of κ is VASP's, with Born charges from a finite field at one k-point. The spectrum is VASP's, of independent electrons on a 3×3×3 mesh, with the empty bands raised by HSE06's shift. Tauc's line is fitted where α is 30,000 to 200,000 per cm, and no gap is given where it ends well below the cells' lowest transitions. The index is at 633 nm, from our DFT code's ε∞, with that spectrum's dispersion.", "check_against_measurements": {"summary": "Against measurements on dense films and bulk glasses of oxides and oxynitrides, this method's mean error, and its root-mean-square error in a change, were: density 1% low and 5% (45 cases); Young's modulus 18% low and 21% (29 cases); index 1% high and 3% (34 cases); dielectric constant κ 3% low and 37% (76 cases); Tauc gap 13% low and 23% (31 cases, and 1 with no value). Over amorphous materials of all sorts, they were 1% high and 2% for 50 bond lengths, and 1% high and 13% for 53 coordination numbers. No formation energy or thermal conductivity was compared. Those cases had ε∞ from VASP's finite field at one k-point, so the index and κ with our DFT code's ε∞ haven't been compared with measurements.", "properties": {"density": {"bar": "met", "least_change_taken_as_resolved": "12%"}, "Young's modulus": {"bar": "missed, with an error in a change of 21% (23% among films), against a bar of 11% and 64% for predicting no change", "least_change_taken_as_resolved": "26%"}, "refractive index": {"bar": "missed, with an error in a change of 4.1% among films, against a bar of 3.5% and 19% for predicting no change", "least_change_taken_as_resolved": "7%"}, "dielectric constant κ": {"bar": "missed, with an error in a change of 37% (45% among films), against a bar of 15% and 90% for predicting no change", "least_change_taken_as_resolved": "57%"}, "mean bond length": {"bar": "missed, with an error in a change of 2.7% among films, against a bar of 2% and 22% for predicting no change", "least_change_taken_as_resolved": "4%"}, "mean coordination number": {"bar": "missed, with an error in a change of 13% (15% among films), against a bar of 10% and 69% for predicting no change", "least_change_taken_as_resolved": "17%"}}}, "atoms_in_the_cell": {"Ga": 6, "In": 4, "O": 53, "Zn": 38}, "density_g_per_cm3": 5.444, "youngs_modulus_gpa": 87.256, "mean_coordination": 4.167, "mean_bond_length_angstrom": 1.98, "formation_energy_ev_per_atom": -1.621, "static_dielectric_constant": 11.159, "refractive_index": 2.09, "bulk_modulus_gpa": 87.298, "shear_modulus_gpa": 32.719, "electronic_dielectric_constant": 4.081, "hse06_gap_between_levels_at_gamma_ev": 2.323, "failures": [], "structure_from_the_learned_potential": {"cubic_cell_side_angstrom": 10.896, "positions_angstrom": {"Ga": [[0.955, 8.465, 5.622], [0.142, 9.062, 1.644], [8.519, 10.556, 0.085], [8.667, 4.555, 4.035], [5.843, 9.571, 1.287], [8.156, 7.775, 3.058]], "In": [[5.22, 4.196, 7.064], [8.348, 3.677, 7.151], [3.209, 8.193, 3.162], [6.416, 1.762, 0.182]], "O": [[10.532, 7.345, 8.347], [4.646, 9.91, 2.665], [9.686, 4.207, 5.53], [7.934, 0.964, 9.775], [1.16, 5.481, 10.285], [9.964, 4.477, 8.202], [10.093, 4.785, 2.819], [7.855, 9.192, 4.16], [4.962, 2.07, 1.996], [1.083, 8.362, 0.219], [2.154, 4.0, 4.326], [1.874, 6.381, 2.748], [1.613, 9.214, 7.196], [8.24, 9.76, 7.246], [2.981, 7.537, 9.102], [2.564, 7.607, 5.189], [1.628, 2.55, 9.297], [7.153, 3.601, 0.738], [7.089, 0.038, 1.248], [5.131, 7.873, 4.273], [3.894, 2.528, 6.941], [0.176, 1.718, 3.569], [5.314, 7.83, 7.615], [5.059, 5.159, 2.663], [8.653, 1.669, 6.366], [2.251, 3.627, 1.537], [10.647, 7.129, 5.254], [4.436, 5.539, 5.67], [10.007, 10.511, 1.154], [4.051, 4.841, 8.735], [7.712, 6.142, 3.851], [7.793, 3.054, 3.397], [9.848, 7.777, 2.334], [1.753, 0.812, 0.876], [6.772, 3.875, 5.697], [8.766, 5.69, 10.803], [4.875, 10.497, 7.633], [3.013, 0.784, 4.706], [10.53, 10.787, 8.742], [1.488, 5.095, 7.068], [6.099, 6.387, 10.448], [4.5, 1.883, 10.2], [8.366, 8.954, 10.105], [5.077, 9.528, 10.546], [2.588, 10.23, 9.42], [0.005, 10.117, 5.364], [0.824, 1.934, 6.513], [5.863, 0.605, 4.836], [6.825, 7.977, 1.709], [10.372, 2.872, 0.717], [3.674, 7.501, 1.198], [1.391, 9.347, 3.028], [6.787, 3.827, 8.481]], "Zn": [[3.245, 1.994, 1.015], [1.281, 0.149, 3.974], [4.8, 6.716, 9.136], [2.442, 5.554, 5.442], [2.441, 2.53, 5.519], [7.094, 4.763, 10.07], [0.04, 6.487, 3.396], [5.833, 5.931, 4.328], [3.162, 4.784, 2.784], [7.805, 7.362, 0.015], [0.667, 3.382, 7.824], [10.574, 5.854, 6.728], [1.125, 8.456, 9.087], [4.409, 0.123, 9.487], [1.057, 3.61, 10.858], [3.446, 9.11, 7.874], [10.231, 2.223, 5.24], [4.421, 0.862, 3.354], [5.993, 9.623, 4.227], [4.483, 0.813, 6.211], [0.712, 0.088, 7.106], [9.042, 9.743, 5.467], [10.235, 5.863, 9.623], [9.484, 8.93, 8.548], [4.391, 7.484, 6.014], [6.162, 3.56, 2.465], [3.487, 2.933, 8.901], [9.067, 4.146, 1.144], [3.178, 8.886, 10.79], [7.134, 2.039, 4.933], [1.192, 0.627, 9.918], [10.891, 1.278, 1.603], [2.287, 5.734, 8.688], [8.769, 0.689, 8.072], [5.342, 6.521, 1.313], [6.456, 9.346, 7.647], [1.843, 6.578, 0.811], [0.749, 3.526, 2.91]]}}, "structure_relaxed_by_dft": {"cubic_cell_side_angstrom": 10.869, "positions_angstrom": {"Ga": [[0.952, 8.477, 5.562], [0.151, 9.042, 1.653], [8.485, 10.529, 0.087], [8.664, 4.527, 3.997], [5.816, 9.541, 1.28], [8.142, 7.757, 3.054]], "In": [[5.201, 4.19, 7.048], [8.328, 3.7, 7.114], [3.222, 8.157, 3.155], [6.39, 1.762, 0.192]], "O": [[10.52, 7.347, 8.32], [4.607, 9.879, 2.659], [9.682, 4.203, 5.503], [7.906, 0.981, 9.762], [1.165, 5.462, 10.259], [9.935, 4.488, 8.174], [10.089, 4.742, 2.769], [7.842, 9.186, 4.142], [4.941, 2.069, 2.0], [1.1, 8.341, 0.227], [2.175, 3.984, 4.318], [1.889, 6.35, 2.751], [1.614, 9.213, 7.152], [8.222, 9.759, 7.227], [2.976, 7.529, 9.06], [2.572, 7.598, 5.176], [1.619, 2.524, 9.281], [7.125, 3.601, 0.741], [7.059, 0.043, 1.261], [5.129, 7.839, 4.264], [3.895, 2.517, 6.942], [0.164, 1.725, 3.548], [5.37, 7.764, 7.592], [5.055, 5.138, 2.671], [8.628, 1.685, 6.36], [2.224, 3.602, 1.526], [10.616, 7.12, 5.222], [4.418, 5.53, 5.672], [9.971, 10.48, 1.165], [4.045, 4.825, 8.731], [7.705, 6.114, 3.828], [7.801, 3.005, 3.378], [9.829, 7.741, 2.306], [1.733, 0.767, 0.918], [6.751, 3.893, 5.658], [8.751, 5.678, 10.778], [4.862, 10.446, 7.619], [3.004, 0.782, 4.713], [10.501, 10.762, 8.733], [1.492, 5.082, 7.039], [6.09, 6.369, 10.431], [4.48, 1.878, 10.19], [8.302, 8.94, 10.051], [5.048, 9.504, 10.506], [2.549, 10.212, 9.403], [10.863, 10.134, 5.343], [0.822, 1.941, 6.509], [5.85, 0.594, 4.834], [6.808, 7.958, 1.708], [10.278, 2.795, 0.57], [3.676, 7.474, 1.19], [1.39, 9.297, 3.064], [6.77, 3.808, 8.444]], "Zn": [[3.22, 1.961, 1.022], [1.287, 0.167, 3.947], [4.79, 6.714, 9.131], [2.429, 5.564, 5.412], [2.446, 2.537, 5.536], [7.08, 4.752, 10.033], [0.046, 6.453, 3.371], [5.836, 5.89, 4.35], [3.175, 4.751, 2.758], [7.791, 7.345, 0.022], [0.664, 3.383, 7.818], [10.557, 5.859, 6.704], [1.126, 8.476, 9.063], [4.37, 0.131, 9.456], [1.023, 3.597, 10.83], [3.431, 9.095, 7.853], [10.212, 2.211, 5.229], [4.412, 0.86, 3.358], [5.977, 9.592, 4.221], [4.464, 0.796, 6.207], [0.723, 0.105, 7.097], [9.012, 9.76, 5.45], [10.218, 5.87, 9.601], [9.456, 8.915, 8.514], [4.387, 7.481, 6.019], [6.156, 3.546, 2.478], [3.469, 2.931, 8.903], [9.047, 4.106, 1.11], [3.149, 8.88, 10.785], [7.123, 2.02, 4.923], [1.15, 0.631, 9.925], [10.824, 1.299, 1.598], [2.286, 5.725, 8.658], [8.747, 0.711, 8.067], [5.349, 6.491, 1.325], [6.459, 9.311, 7.678], [1.857, 6.547, 0.806], [0.78, 3.523, 2.945]]}}, "run_times": ["r²SCAN response to a field in our DFT code, 4 runs (99 to 101 atoms): 26 to 33 s each on one H100."]}